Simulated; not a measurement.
{"formula": "CdP2", "space_group": "Pna2_1", "property": "pair of antisites", "of": {"defect": "Cd and P on each other's sites", "charge": 0}, "method": {"name": "r²SCAN supercell, relaxed in a fixed cell", "program": "dft", "known_error": "It wasn't checked against measurement; in seven tests a larger cell changed it by up to 0.34 eV, and may change it by more where the two atoms aren't neighbours or leave their sites."}, "notes": ["Two nearby atoms of unlike elements, from among Cd and P, were exchanged in a supercell of 72 atoms that repeats every 10.9 Å, and all atoms were relaxed in the fixed cell.", "Only the neutral defect was calculated, though in a crystal with a gap a charged one may cost less.", "An element's sites are numbered in the order in which the structure lists them.", "The remaining notes are on the crystal's structure and ground state.", "The gap in r²SCAN is typically 20 to 30% too narrow, by our tests."], "values": {"energy_to_exchange_two_nearby_atoms_eV": 2.56}, "structure": {"cell": {"a": 9.932, "b": 5.434, "c": 5.202}, "sites": [["Cd", "4a", 0.1521, 0.101, 0], ["P", "4a", 0.0065, 0.7259, 0.1488], ["P", "4a", 0.1201, 0.441, 0.3456]], "relaxed_in": "r²SCAN", "starting_structure": "a measured one from the Crystallography Open Database"}, "ground_state": {"method": "r²SCAN", "program": "dft", "energy_above_hull_meV_per_atom": 0, "magnetic_order": "none"}, "notes_on_the_results": {"notes": ["The cheapest pair is Cd–P1 (2.62 Å), whose exchange takes 2.56 eV.", "The mean distance to the atoms that were nearest to each site goes from 2.59 to 2.49 Å with P on Cd's site and from 2.19 to 2.52 Å with Cd on P1's site. The only distance that shortens by 0.4 Å or more, to under 3.6 Å, is P–P, from 3.89 to 3.45 Å. One P atom moves by 0.6 Å.", "The crystal's gap in r²SCAN is 1.63 eV, and the swap leaves 2.0 electrons in it, about 0.4 eV above the valence band. Its empty levels lie down to about 0.2 eV under the conduction band.", "A learned potential (PET-OMat) gave DFT its first guesses, and found no other low minimum by pushing the atoms around this pair, leaving aside any in which it goes back. Also relaxed: Cd–P1 (2.59 Å), 0.10 eV higher; Cd–P2 (2.55 Å), 0.33 eV higher; Cd–P2 (2.60 Å), 0.41 eV higher. The relaxation kept any symmetry that the pair has, which may be all that stops its atoms from going back."]}, "run_times": {"this_property": ["The learned potential PET-OMat, relaxations of a supercell with an antisite pair (72 atoms, 4 defect positions): 40 s on 16 vCPUs (AMD EPYC).", "r²SCAN relaxation in a fixed cell, 5 runs (72 atoms, 4 k-points): from 78 s (4 steps) to 2.5 min (6 steps) on 16 vCPUs (AMD EPYC), summing to 10 min.", "r²SCAN single point, 10 runs (72 atoms): from 67 s (16 k-points) to 3.7 min (4 k-points, spin-polarised) on 16 vCPUs, summing to 19 min.", "r²SCAN single point, 2 runs (12 atoms): 8 s (24 k-points) and 18 s (96 k-points) on 4 vCPUs (Intel Xeon).", "Together these used 8.0 vCPU-hours.", "Its runs, timed or not, include those on the perfect crystal."]}}